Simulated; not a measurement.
{"formula": "Rb2PbNb2O7", "space_group": "Imm2", "property": "electric field gradients and quadrupole couplings", "method": {"name": "r²SCAN", "program": "dft", "known_error": "In our tests on 74 crystals, 83 quadrupole couplings of various elements lay typically 10% from the measured ones, and within 25% four times in five, though small ones can be far off."}, "notes": ["The gradients are for atoms at rest. Vzz is the tensor's principal value of largest size. A coupling is the size of eQVzz/h, for the isotope's tabulated quadrupole moment Q (Stone, IAEA, INDC(NDS)-0833, 2021). A site's number counts its element's sites in the structure's order.", "Spin–orbit coupling is left out, which can move the gradients at and beside Pb. In our tests it moved some heavy elements' by next to nothing, and Bi's in Bi₂Se₃ by over half.", "We haven't compared a gradient at Pb with measurement, so the known error doesn't cover it.", "The remaining notes are on the crystal's structure and ground state.", "In a wide-gap oxide of Ti, V, Nb, Ta, Mo or W, the gap in r²SCAN is typically 0 to 15% below the measured edge of absorption, by our tests."], "caution": "Some of these results are doubtful; see the notes after them.", "values": {"sites": {"Rb": {"Vzz_1e21_V_per_m2": 1.47, "asymmetry": 0.79, "isotope": "87Rb", "quadrupole_coupling_size_MHz": 4.76, "highest_NQR_line_MHz": 2.61}, "Pb": {"Vzz_1e21_V_per_m2": 12.3, "asymmetry": 0.62}, "Nb": {"Vzz_1e21_V_per_m2": -8.82, "asymmetry": 0.7, "Vzz_axis": "along b (towards a neighbouring O)", "isotope": "93Nb", "quadrupole_coupling_size_MHz": 68.3, "highest_NQR_line_MHz": 10.9}, "O1": {"Vzz_1e21_V_per_m2": -1.25, "asymmetry": 0.61, "isotope": "17O", "quadrupole_coupling_size_MHz": 0.773, "highest_NQR_line_MHz": 0.218}, "O2": {"Vzz_1e21_V_per_m2": -2.9, "asymmetry": 0.87, "isotope": "17O", "quadrupole_coupling_size_MHz": 1.8, "highest_NQR_line_MHz": 0.486}, "O3": {"Vzz_1e21_V_per_m2": -2.34, "asymmetry": 0.54, "isotope": "17O", "quadrupole_coupling_size_MHz": 1.45, "highest_NQR_line_MHz": 0.414}, "O4": {"Vzz_1e21_V_per_m2": -1.87, "asymmetry": 0.13, "isotope": "17O", "quadrupole_coupling_size_MHz": 1.16, "highest_NQR_line_MHz": 0.346}}}, "structure": {"cell": {"a": 3.994, "b": 22.369, "c": 4.177}, "sites": [["Rb", "4d", 0, 0.1915, 0], ["Pb", "2a", 0, 0, 0.08], ["Nb", "4d", 0, 0.4055, 0.0221], ["O", "2b", 0, 0.5, 0.9311], ["O", "4d", 0, 0.0861, 0.4599], ["O", "4d", 0, 0.3239, 0.9789], ["O", "4d", 0, 0.4104, 0.4656]], "relaxed_in": "r²SCAN", "starting_structure": "a guess, made by putting other elements into another crystal's structure, and relaxing or resizing it with learned potentials"}, "ground_state": {"method": "r²SCAN", "program": "dft", "energy_above_hull_meV_per_atom": 0, "magnetic_order": "none"}, "notes_on_the_results": {"notes": ["By Löwdin's projections, Nb's d orbitals hold 3.11 electrons, and dxy + dx²−y² − (dxz + dyz)/2 − dz² is −0.11, with z along the axis of Vzz. These counts move charge from anions to cations, so they compare only between sites with like neighbours, and to about 0.03 electron. A positive imbalance makes Vzz more positive, but uneven p orbitals, which aren't counted, often outweigh it.", "Where the asymmetry is near 1, Vzz's sign and axis say little.", "The remaining notes are on the crystal's structure and ground state.", "The crystal's relaxation began in space group Cm with 12 atoms in the primitive cell, and ended within 0.03 Å of the higher symmetry of space group Imm2."]}, "run_times": {"this_property": ["r²SCAN single point with electric field gradients (12 atoms, 200 k-points): 61 s on 4 vCPUs (Intel Xeon).", "r²SCAN single point (12 atoms, 200 k-points): 69 s on 4 vCPUs (Intel Xeon).", "Together these used 8.7 vCPU-minutes."]}}